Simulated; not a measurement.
{"formula": "Fe4Ir2AlSi", "space_group": "P-4m2", "property": "orbital make-up of the electronic states", "method": {"name": "r²SCAN, with Löwdin's projections of the states", "program": "our DFT code", "known_error": "In our tests on 61 crystals, our DFT code and VASP agreed within 0.05 eV on a centre and 1 point on a share nine times in ten, but another choice of orbitals often changes a share by 10 to 60% of itself, and typically moves a centre by 0.1 eV, or by 0.3 for an early metal's d and 0.7 for a metal's p."}, "notes": ["Our DFT code projects the states on free atoms' orbitals, made orthogonal by Löwdin's method, and our own script averages over energy, so counts and shares are approximate.", "A shell's centre is the mean energy of the middle 80% of its filled states, over all its element's atoms, and its marks are the means around their 10% and 90% points. Its count includes its share of the bonds, so a formally empty shell has one too.", "Energies are from the Fermi level, and states are counted down to −12 eV, or −17 for Al 3p and Si 3p. A shell may have gaps between its marks, so its centre is a mean and needn't be a level. Weight in a distant band can pull a mark far out, and the centre too.", "Densities of states are of both spins, and are converged to about 5%, except beside narrow peaks and in dips. Those at the Fermi level are averaged over about 0.1 eV, so beside a steep edge they take in its tail.", "The rest of the states lies in shells that aren't named, such as most elements' outer s, or in no orbital, as between the atoms. Most metals' empty p shells aren't projected on, so their neighbours' counts and shares take in part of that weight.", "These states are calculated without spin–orbit coupling, which would split Ir 5d.", "The remaining notes are on the crystal's structure and ground state.", "r²SCAN puts the magnetic metals Cr, Fe and Co too low in energy beside many of their compounds, so one that has been made can seem unstable, most of all where that element is among its competing phases.", "r²SCAN can give a metal moments that are too large, or that the real one lacks, and can choose the wrong order."], "structure": {"cell": {"a": 4.125, "c": 5.875}, "sites": [["Fe", "1a", 0, 0, 0], ["Fe", "1c", 0.5, 0.5, 0.5], ["Fe", "2g", 0, 0.5, 0.2551], ["Ir", "2g", 0, 0.5, 0.7429], ["Al", "1b", 0.5, 0.5, 0], ["Si", "1d", 0, 0, 0.5]], "relaxed_in": "r²SCAN", "starting_structure": "a calculated one from the Open Quantum Materials Database"}, "values": {"filled_shells": {"Fe 3d": {"electrons_per_atom": 6.8, "centre_eV": -2.68, "lower_mark_eV": -5.2, "upper_mark_eV": -0.7}, "Ir 5d": {"electrons_per_atom": 8.2, "centre_eV": -3.77, "lower_mark_eV": -6.1, "upper_mark_eV": -1.3}, "Al 3p": {"electrons_per_atom": 2.6, "centre_eV": -4.28, "lower_mark_eV": -7.3, "upper_mark_eV": -1.5}, "Si 3p": {"electrons_per_atom": 3.1, "centre_eV": -5.06, "lower_mark_eV": -7.5, "upper_mark_eV": -1.8}}, "states_at_the_fermi_level_per_eV_per_atom": 0.52, "mean_states_per_eV_per_atom_in_ranges_from_the_fermi_level": {"−1.5 to 0 eV": 0.84, "−0.3 to 0 eV": 0.59, "0 to 0.3 eV": 0.48, "0 to 1.5 eV": 0.52}, "shares_at_the_fermi_level_percent": {"Fe 3d": 59, "Ir 5d": 22, "Si 3p": 4, "Al 3p": 4, "the rest": 11}, "states_at_the_fermi_level_per_eV_per_atom_of_its_element": {"Fe 3d": 0.61, "Ir 5d": 0.45, "Al 3p": 0.15, "Si 3p": 0.16}}, "ground_state": {"method": "r²SCAN", "program": "our DFT code", "energy_above_hull_meV_per_atom": 54, "magnetic_order": "ferromagnetic"}, "notes_on_the_results": {"notes": ["Within 1.5 eV of the Fermi level the density of states, per eV and atom and averaged over about 0.1 eV, is highest (1.24) at −0.80 eV. Within 1.5 eV of the Fermi level it is lowest (0.19) at +0.55 eV."]}, "run_times": {"this_property": ["Our DFT code, r²SCAN single point with density of states (8 atoms, 486 k-points, 2,816-point k-mesh for the density of states, spin-polarised): 44 s on 16 vCPUs (AMD EPYC)."]}}